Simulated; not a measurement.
{"formula": "Mg2Cd2Te3Se", "space_group": "C2", "property": "point defect", "of": {"defect": "In on Cd's site"}, "method": {"name": "DD-RSH-CAM supercell at one k-point, with the atoms held where r²SCAN+rVV10 left them after a search in PBEsol, and corrected for its size", "program": "VASP 6.6.1, with our DFT code for the band gap and the permittivities, and pydefect 0.10.1 for the correction", "known_error": "Seventeen donors' levels were 0.19 eV from measured ones on average, but the six deeper than 0.1 eV were 0.4 off and the worst 1.7."}, "notes": ["Charges from +1 to −1 were calculated, in a supercell of 48 atoms whose images lie 11.9 Å apart. There, at one mean-value k-point, away from Γ, VASP relaxed twelve defect structures with PBEsol, and then, with r²SCAN+rVV10, the best at each charge that the defect held. A relaxation stops, often at its first step in the second functional, once it is predicted to gain under 4 meV more in the first or 8 meV in the second, and that gain is counted. One that runs out of steps may have up to 50 meV left. The size correction (after Kumagai and Oba) uses a static permittivity of 8.5 to 8.6 by axis.", "VASP then ran DD-RSH-CAM on four of the defect's structures and on the perfect cell, with the atoms held. Those are the states that were stable in r²SCAN or might become so, and the hybrid hasn't tested any other charge. The valence-band top is the perfect cell's highest level, moved by r²SCAN's step from its k-point to the true top, and the gap of 2.9 eV is DD-RSH-CAM's by our DFT code. These values leave out spin–orbit coupling, which narrows the ground state's gap by 0.20 eV. DD-RSH-CAM's share of exact exchange falls from 100% at short range to 17% at long range, which is the inverse of the crystal's electronic permittivity, and is half way between at 0.4 Å.", "Only the nearest neighbours are listed, so longer bonds may be left out.", "The remaining notes are on the crystal's structure and ground state.", "The gap in r²SCAN+rVV10 is typically 20 to 30% too narrow, by our tests.", "With spin–orbit coupling a gap in r²SCAN+rVV10 is usually too narrow, so it needn't be nearer the real one than the gap without."], "caution": "Some of these results are doubtful; see the notes after them.", "values": {"host_band_gap_eV": 2.88, "stable_charges": [1, 0, -1], "further_charges_may_be_stable": true, "transition_levels": [{"charges": "+1/0", "above_valence_band_eV": 2.44, "below_conduction_band_eV": 0.44}, {"charges": "0/-1", "above_valence_band_eV": 2.54, "below_conduction_band_eV": 0.34}]}, "structure": {"cell": {"a": 14.217, "b": 6.359, "c": 6.354, "beta": 116.51}, "sites": [["Mg", "4c", 0.1182, 0, 0.3837], ["Cd", "4c", 0.1219, 0.5252, 0.8632], ["Te", "2a", 0, 0.2572, 0], ["Te", "4c", 0.2498, 0.2652, 0.7406], ["Se", "2b", 0, 0.77, 0.5]], "relaxed_in": "r²SCAN+rVV10", "starting_structure": "a calculated one from the Open Quantum Materials Database"}, "ground_state": {"method": "r²SCAN+rVV10", "program": "our DFT code", "energy_above_hull_meV_per_atom": 42, "magnetic_order": "none"}, "notes_on_the_results": {"notes": ["As the Fermi level rises through the gap, the defect's charge goes from +1 to 0, then −1. (+1/0) lies 2.44 eV above the valence-band top and 0.44 eV below the conduction-band bottom. (0/−1) lies 2.54 eV above the valence-band top and 0.34 eV below the conduction-band bottom.", "Counting from the valence-band top, the study from r²SCAN+rVV10's energies, in HSE06's gap of 2.3 eV, has (+1/0) at 1.78 eV. That puts (+1/0) 0.54 eV below HSE06's conduction-band bottom. That study's energy at a charge of 0 isn't plain r²SCAN's, whose self-interaction tends to spread a carrier. The trapped electron's energy is taken from its orbital, as calculated in the same structure without that carrier. Not all of that study's levels are settled.", "At a charge of +1, it has 1 Se at 2.65 Å and 3 Te at 2.79 Å, where Cd had 1 Se at 2.68 Å and 3 Te at 2.82 Å. At a charge of 0, with one unpaired electron and 52% of the atoms' spin on one In and one Te, it has 1 Se at 2.82 Å and 3 Te at 2.96 Å, where Cd had 1 Se at 2.68 Å and 3 Te at 2.82 Å. At a charge of −1, it has 1 Se at 2.83 Å, 2 Te at 3.01 Å, 2 Mg at 3.21 Å and 1 Cd at 3.29 Å, where Cd had 1 Se at 2.68 Å and 3 Te at 2.82 Å (of which 1 Te is now 4.09 Å away), and lies 1.7 Å off the site.", "With self-interaction taken out, the study in r²SCAN traps an electron 0.54 eV from the conduction-band bottom, at a charge of 0. Methods can differ by half an eV or more on such a carrier, even on one structure.", "No starting structure put a second electron into the first one's distortion, so a state with two may lie lower than any here, which would deepen its level or add one.", "The charge 0 is stable by only 0.05 eV, which is within this method's error, so it may not be stable at all."]}, "run_times": {"this_property": ["Our DFT code, r²SCAN DFPT permittivity and Born charges with their ground state (8 atoms, 60 k-points, 7×7×7 k-mesh for the density and further k-points of its own for the field's response): 2.3 min on 16 vCPUs (AMD EPYC).", "Our DFT code, RPA@r²SCAN dielectric matrix at one q-point with its ground state (8 atoms, 4 k-points, 1,072 empty bands, 150 eV screening cutoff): 30 s on 16 vCPUs (AMD EPYC).", "Our DFT code, DD-RSH-CAM single point (8 atoms, 32 k-points): 69 s on 16 vCPUs (AMD EPYC).", "Our DFT code, r²SCAN single point, 2 runs (8 atoms): 16 s (32 k-points) and 25 s (147 k-points) on 4 vCPUs (Intel Xeon).", "Our DFT code, r²SCAN single point with band energies, 2 runs (8 atoms, 32 k-points): 8 s (bands at 5 k-points) and 28 s (bands at 85 k-points) on 4 vCPUs (Intel Xeon 6975P-C).", "Our DFT code, HSE06 single point (8 atoms, 32 k-points): 58 s on 16 vCPUs (AMD EPYC).", "Our DFT code, r²SCAN single point with band energies (8 atoms, 75 k-points, bands at 4 k-points): 17 s on 4 vCPUs (AMD EPYC).", "Our DFT code, r²SCAN DFPT Γ-point phonons, permittivity and Born charges with their ground state (8 atoms, 60 k-points, 6×6×6 k-mesh for the density and further k-points of its own for the field's response): 1.8 min on 16 vCPUs (AMD EPYC).", "pydefect, finite-size charge corrections, 19 runs: 2 to 4 s each on 4 vCPUs (AMD EPYC), summing to 56 s.", "Its runs, timed or not, include those on the perfect crystal, and the semilocal search for the defect's structures."]}}